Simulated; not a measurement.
{"formula": "YScS3", "space_group": "Pnma", "property": "orbital make-up of the electronic states", "method": {"name": "r²SCAN, with Löwdin's projections of the states", "program": "our DFT code", "known_error": "In our tests on 61 crystals, our DFT code and VASP agreed within 0.05 eV on a centre and 1 point on a share nine times in ten, but another choice of orbitals often changes a share by 10 to 60% of itself, and typically moves a centre by 0.1 eV, or by 0.3 for an early metal's d and 0.7 for a metal's p."}, "notes": ["Our DFT code projects the states on free atoms' orbitals, made orthogonal by Löwdin's method, and our own script averages over energy, so counts and shares are approximate.", "A shell's centre is the mean energy of the middle 80% of its filled states, over all its element's atoms, and its marks are the means around their 10% and 90% points. Its count includes its share of the bonds, so a formally empty shell has one too.", "Energies are from the valence-band top, and states are counted down to −17 eV. A shell may have gaps between its marks, so its centre is a mean and needn't be a level. Weight in a distant band can pull a mark far out, and the centre too.", "The shares of the highest filled and the lowest empty state are means over any states that are degenerate with them. Those within 0.3 eV can differ, since a flatter band nearby can outweigh that state.", "The rest of the states lies in shells that aren't named, such as most elements' outer s, or in no orbital, as between the atoms. Most metals' empty p shells aren't projected on, so their neighbours' counts and shares take in part of that weight.", "The d shells of Y and Sc are wide enough to take in part of the neighbours' states, so their weight in the filled states can be too high.", "The remaining notes are on the crystal's structure and ground state.", "The gap in r²SCAN is typically 20 to 30% too narrow, by our tests."], "structure": {"cell": {"a": 7.006, "b": 9.522, "c": 6.385}, "sites": [["Y", "4c", 0.0998, 0.25, 0.4601], ["Sc", "4a", 0, 0, 0], ["S", "4c", 0.4518, 0.25, 0.6435], ["S", "8d", 0.1849, 0.5708, 0.6768]], "relaxed_in": "r²SCAN", "starting_structure": "a calculated one from the Materials Project"}, "values": {"filled_shells": {"Y 4d": {"electrons_per_atom": 1.7, "centre_eV": null, "lower_mark_eV": null, "upper_mark_eV": -1.2}, "Sc 3d": {"electrons_per_atom": 1.6, "centre_eV": null, "lower_mark_eV": null, "upper_mark_eV": -1.2}, "S 3p": {"electrons_per_atom": 4.8, "centre_eV": -2.23, "lower_mark_eV": -3.8, "upper_mark_eV": -0.8}}, "shares_within_0.3_eV_of_the_valence_band_top_percent": {"S 3p": 92, "Sc 3d": 3, "Y 4d": 3, "the rest": 2}, "shares_within_0.3_eV_of_the_conduction_band_bottom_percent": {"Sc 3d": 66, "Y 4d": 22, "S 3p": 6, "the rest": 7}, "shares_of_the_highest_filled_state_percent": {"S 3p": 95, "Y 4d": 3, "the rest": 2}, "shares_of_the_lowest_empty_state_percent": {"Sc 3d": 56, "Y 4d": 31, "S 3p": 6, "the rest": 7}}, "ground_state": {"method": "r²SCAN", "program": "our DFT code", "energy_above_hull_meV_per_atom": 11, "magnetic_order": "none"}, "notes_on_the_results": {"notes": ["Part of Y 4d lies far down, among the s bands, which pull its lower mark down to −11.8 eV, and can pull its centre too, which comes out at −3.54 eV, so neither is given as a value.", "Part of Sc 3d lies far down, among the s bands, which pull its lower mark down to −9.2 eV, and can pull its centre too, which comes out at −2.90 eV, so neither is given as a value."]}, "run_times": {"this_property": ["Our DFT code, r²SCAN single point with density of states (20 atoms, 48 k-points, 432-point k-mesh for the density of states): 27 s on 16 vCPUs (AMD EPYC)."]}}